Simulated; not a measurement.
{"series": "the W 4f line of W that is bonded to six W and two O at an interface, from that of the W electrode there, by the stack", "what_changes": "the stack, and the atom's own place and strain", "about": "These values are gathered from the members' own records, and the series may have further members that aren't given here. A pair of members is compared in the methods that have both. The methods disagree on it if two put it in opposite orders, each by more than any stated margin, and it's otherwise too close to tell if one is within that margin. Signs are counted likewise. A percentage is null where the mean size is within the margin. Agreement between methods doesn't show that they're right.", "quantities": [{"quantity": "its shift, in eV", "methods_and_checks": ["XPS binding energies by ΔSCF in VASP 6.6.1, with plane waves to 420 eV and PAW potentials, in the meta-GGA r²SCAN, the meta-GGA LAK and the GGA PBEsol, each self-consistent. A binding energy is the total energy with one core electron taken from one atom, less the ground state's, with the atoms held. The valence electrons relax about the hole. The hole is spherical and has no spin, and the other core electrons are frozen, so there are no multiplets, spin–orbit splittings, satellites or widths. The structures were relaxed beforehand in our DFT code's r²SCAN. The runs have the one k-point (¼, ¼, 0), 0.2 eV of Gaussian smearing and no spin. The electron goes to the Fermi level, so the cell stays neutral. The hole's periodic images are removed by this study's own model of a Gaussian charge between grounded plates, with the oxide's calculated optical permittivity. The metal's electrons screen the hole, partly on its own atom, whose gain is counted in the bands within about 1 eV of the Fermi level. Holes are made only in the metal and within about 5.5 Å of it, since in so small a cell a further one and its images can pull the oxide's conduction band down to the Fermi level. Each binding energy is calculated as a difference from the same line in a gas, and put on an absolute scale by the measured W 4f₇/₂ at 37.92 eV in W(CO)₆ (as given in Chen, Lawrence Berkeley Laboratory preprint LBL-11443, 1980). A shift uses no measured value. Against measurements, this study's HSE06 values (r²SCAN's at metals) were off on average by 0.32 eV (28.4%) in 55 shifts of atoms at interfaces or defects (with the right sign in 50 of the 51 of 0.3 eV or more), 0.33 eV (12.1%) in 16 shifts between layers (with the right sign in 16 of the 16 of 0.3 eV or more) and 0.42 eV (42% of a typical shift of 1 eV) in 38 lines counted from another element's or from a metal's Fermi level. Our marks are 25% with nine right signs in ten for each of the first two groups, and 0.5 eV for the third. By those, the first misses. Without GeO₂'s values, whose miss led us to change Ge's PAW file, the first group was 0.29 eV (26.6%) off, and the first misses. 49 more measured values have no calculated one. A measured peak's assignment to a bonding is itself often inferred, and some were measured on another shell, as Ga's and Ge's 3d. Of the shifts in the first two groups, W's 3 were 0.08 eV (22%) off, too small. As a test of the frozen core, HSE06's shifts between gas molecules were set against all-electron ΔSCF in PySCF: W 4f was, in one shift, 0.20 eV (5%) too large. Each value is one atom's, in one small model, and atoms of one bonding differ by a few tenths of an eV in a glass. The core is frozen but for the hole."], "members": [{"member": "W11 in a stack of amorphous HfO₂ between W(110) electrodes with 6.2 more O per nm², in the electrode's outer plane at interface 2", "r²SCAN": 0.33, "LAK": 0.35, "PBEsol": 0.28}, {"member": "W13 in a stack of monoclinic HfO₂(010) between W(110) electrodes, in the electrode's outer plane at interface 2", "r²SCAN": 0.55, "LAK": 0.58, "PBEsol": 0.49}, {"member": "W70 in a stack of orthorhombic Hf₀.₅Zr₀.₅O₂ between W(001) electrodes with 6.0 more O per nm², in the electrode's outer plane at interface 1", "r²SCAN": 0.35, "LAK": 0.35, "PBEsol": 0.34}, {"member": "W76 in a stack of amorphous Al₂O₃ between W(110) electrodes, in the electrode's outer plane at interface 1", "r²SCAN": 0.4, "LAK": 0.42, "PBEsol": 0.35}, {"member": "W8 in a stack of amorphous Al₂O₃ between W(110) electrodes with 6.2 more O per nm², in the electrode's outer plane at interface 2", "r²SCAN": 0.15, "LAK": 0.12, "PBEsol": 0.15}], "agreement": {"margin": 0.1, "all methods": {"on_each_member's_sign": {"agree": 5, "disagree": 0}, "on_each_pair's_order": {"agree": 7, "disagree": 0, "too_close_to_tell": 3}}, "LAK against r²SCAN": {"on_each_member's_sign": {"agree": 5, "disagree": 0}, "on_each_pair's_order": {"agree": 7, "disagree": 0, "too_close_to_tell": 3}, "mean_difference": 0.008, "mean_absolute_difference_as_percent_of_the_mean_size": 5.6, "mean_absolute_difference_in_changes_between_members_as_percent_of_their_mean_size": 16.1}, "PBEsol against r²SCAN": {"on_each_member's_sign": {"agree": 5, "disagree": 0}, "on_each_pair's_order": {"agree": 7, "disagree": 0, "too_close_to_tell": 3}, "mean_difference": -0.034, "mean_absolute_difference_as_percent_of_the_mean_size": 9.6, "mean_absolute_difference_in_changes_between_members_as_percent_of_their_mean_size": 18.4}}}]}